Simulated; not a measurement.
{"formula": "V2CrB2", "space_group": "P4/mbm", "property": "magnetic ordering temperature, exchange couplings and magnons", "method": {"name": "r²SCAN linear response, with a classical Monte Carlo", "program": "The DFT code and UppASD 6.0.2"}, "notes": ["The spins are turned slightly, with all the electrons free to relax, and the energy is mapped on E = −Σ J e·e over pairs of unit vectors, so a positive J favours parallel spins.", "The Curie–Weiss temperature is much rougher than an ordering temperature, and can have the wrong sign where couplings compete.", "A coupling's neighbours are the number of such pairs that an atom of its first site has, on average.", "The remaining notes are on the crystal's structure and ground state.", "r²SCAN puts the magnetic metals Cr, Fe and Co too low in energy beside many of their compounds, so one that has been made can seem unstable, most of all where that element is among its competing phases."], "caution": "Some of these results are doubtful; see the notes after them.", "structure": {"cell": {"a": 5.618, "c": 2.991}, "sites": [["V", "4g", 0.1786, 0.6786, 0], ["Cr", "2b", 0, 0, 0.5], ["B", "4h", 0.3872, 0.8872, 0.5]], "relaxed_in": "r²SCAN", "starting_structure": "a calculated one from the Alexandria database"}, "values": {"curie_temperature_K": 342, "mean_field_temperature_K": 397, "curie_weiss_temperature_K": 397, "model_keeps_the_order": true, "magnon_bandwidth_meV": 396, "mean_spins_by_hirshfeld_partitioning_μB": {"Cr": 0.69}, "chief_couplings": [{"pair": "Cr–Cr", "distance_Å": 2.99, "neighbours": 2, "J_meV": 13.0}, {"pair": "Cr–Cr", "distance_Å": 3.97, "neighbours": 4, "J_meV": 5.1}, {"pair": "Cr–Cr", "distance_Å": 4.97, "neighbours": 8, "J_meV": 4.1}, {"pair": "Cr–Cr", "distance_Å": 6.36, "neighbours": 8, "J_meV": 0.6}, {"pair": "Cr–Cr", "distance_Å": 7.18, "neighbours": 8, "J_meV": 0.9}, {"pair": "Cr–Cr", "distance_Å": 9.95, "neighbours": 8, "J_meV": 0.5}]}, "ground_state": {"method": "r²SCAN", "program": "dft", "energy_above_hull_meV_per_atom": 20, "magnetic_order": "ferrimagnetic"}, "notes_on_the_results": {"notes": ["In this calculation it is a metal. The moment on V (0.28 μB) counts as induced, and not as a spin. Induced moments are by Hirshfeld's partitioning. The spins of Cr are given the atoms' own moments, by Hirshfeld's partitioning, since the DFT code's figure for the moment that turns with each is much smaller, or of the other sign. The magnons depend on that choice, and are rough.", "All of one atom's couplings add up to: Cr +103 meV. The model fades them out between 12 and 24 Å, and each sum is of the faded ones, though the chief couplings are given whole.", "In the model this order is stable against every small turn, so no spiral, canting or other order lies lower.", "Moments this small change their size as they turn, which the model leaves out, so the temperatures may be wrong by a factor of two or more.", "The magnons are from linear spin-wave theory without anisotropy, and the stiffness D of ħω = Dq² is 6380 meV Å², the geometric mean of three principal values that run from 5400 to 9000. That is an exchange stiffness A of 7.5 pJ/m. The stiffness is for the crystal's own net moment, which is 0.20 times the sum of the model's spins. With the two so far apart, neither stiffness is given as a value. The higher magnons would be broadened by the electrons' spin flips. The model holds these small moments at a fixed size, so its magnons may be far off.", "The response is on a k-mesh of 1,000 points, with a smearing of 0.1 eV.", "A metal's distant couplings converge slowly. In our test on 142 metals of up to 16 atoms, by the force theorem, a k-mesh 1.5 times as fine, with the couplings faded out by 36 Å, changed the mean-field temperature by a median 1%. It changed those stiffnesses and magnon speeds that we would give as values by a median 3%, and one in ten by over 14%, and it reversed the order's stability against small turns in 9 of the metals.", "The remaining notes are on the crystal's structure and ground state.", "DFT often gives a metal weak moments that the real one lacks, so this one's may not be real."]}, "run_times": {"this_property": ["r²SCAN single point (10 atoms, 160 k-points, spin-polarised, light settings): 10 s on 4 vCPUs (AMD EPYC).", "r²SCAN single point with exchange couplings (10 atoms, 1,000 k-points, spin-polarised): 10 min on 4 vCPUs (Intel Xeon).", "UppASD, classical Heisenberg Monte Carlo temperature scan with the model's ground state and spin waves (2 spins and 1,208 couplings per cell, supercells of some thousands of spins): 4.8 min on 4 vCPUs (AMD EPYC).", "Together these used 61 vCPU-minutes."]}}